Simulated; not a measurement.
{"title": "SnH₂* → SnH* + H*, bridging the two atoms of one dimer (Ge and Ge) on Ge(001)-2×1", "sort": "decomposition of an adsorbed fragment", "process": "epitaxy on Ge from the vapour, or its doping, pretreatment or contamination", "equation": "SnH₂* → SnH* + H*", "surface": "Ge(001)-2×1: rows of dimers, eight to a cell. It is clean but for the reacting site. The site is the two atoms of one dimer (Ge and Ge), which the group bridges. In the equation, * marks a group on the surface.", "series": [{"series": "decomposition of an adsorbed fragment, as the reaction changes (crystal: Ge; face: (001)-2×1; cover of the other sites: none; bridging the two atoms of one dimer (Ge and Ge))", "what_changes": "the reaction", "here": "SnH₂* → SnH* + H*"}, {"series": "decomposition of an adsorbed fragment, as the crystal changes (reaction: SnH₂* → SnH* + H*; face: (001)-2×1; cover of the other sites: none; site: the two atoms of one dimer, bridged)", "what_changes": "the crystal", "here": "Ge, bridging the two atoms of one dimer (Ge and Ge)"}, {"series": "decomposition of an adsorbed fragment, as the site changes (reaction: SnH₂* → SnH* + H*; crystal: Ge; face: (001)-2×1; cover of the other sites: none)", "what_changes": "the site", "here": "bridging the two atoms of one dimer (Ge and Ge)"}], "method": {"slab": "The slab has 7 atomic layers, and was built at the bulk's r²SCAN+rVV10 lattice constants. Its lowest two layers are held, as is the underside's ending of H. The top's reconstruction and cover were chosen, and weren't tested against others. For this record DFT relaxed all but the 64 held atoms of the slab's 147 (SnGe₁₁₂H₃₄), in a periodic cell of 16.00 by 16.00 Å at 90° (2.56 nm²) that is 25 Å high.", "dft": "Plane-wave PAW DFT in our DFT code, with a cutoff of 510 eV (around which the plane waves fade out), the single k-point (0.25, 0.25), Gaussian smearing of 0.02 eV and a dipole correction. Structures were converged on r²SCAN+rVV10's own forces, to 0.03 eV/Å unless a doubt says otherwise, by our optimiser, in which a learned potential only chooses the next point. Each energy is then a single point with a search for lower electronic states, magnetic ones included. The values in HSE06-D3(BJ), rev-vdW-DF2 and RPBE are such single points on r²SCAN+rVV10's structures, and not those methods' own minima or saddles. RPBE has no dispersion term, so can put a state that dispersion binds, as it does a large adsorbed molecule, far too high.", "search": "Paths were searched with the potential PET-MAD (PET-MAD-S 1.6, learned from r²SCAN without spin), with D3(BJ) added. From 4 choices of reacting atoms it relaxed 100 poses with the bonds half made, tried to climb from 6 of them to saddles, and drove the bonds from 10 other starts, and found 16 paths, repeats included. 3 of the lowest paths were then tried in DFT. The record gives one that runs downhill from the gas if there is one, and otherwise the lowest, preferring those without side reactions. Each saddle has a negative curvature in DFT, and was followed down on both sides. A lower path, or another reaction altogether, may exist.", "zero_point_terms": "They are harmonic, from the vibrations of 9 atoms at and around the reacting bonds, with all the others held. Each is for r²SCAN+rVV10's own states, and needn't suit a method whose value is between others.", "warnings": "The optimiser's points go through the program's interface for dynamics, which can warn of a trajectory's energy whenever the search jumps to an unrelated structure. A real change of electronic state at a given structure shows against its single point, and is then listed as a doubt."}, "known_errors": ["This sort of step missed our check against measurements. Against a barrier that we estimated from the measured lifetime of SiH₃ on Si(001) and an assumed prefactor, with zero-point terms added and the lowest of our mechanisms, r²SCAN+rVV10 was 0.34 eV too low (36% of its size). On the same structures the error was 0.34 eV (37%) in HSE06-D3(BJ), 0.53 eV (56%) in rev-vdW-DF2, 0.40 eV (43%) in RPBE.", "In 94 random steps of this kind, a second search with two to four times the tries found a path more than 0.1 eV lower, or one with no barrier, in 6, where barriers averaged 1.0 eV. Six slower ones hadn't ended, and neither search can find a mechanism that wasn't among its routes.", "On our structures, mostly of non-metals, VASP's single points repeated 133 of r²SCAN+rVV10's barriers to 0.008 eV on average (1% of their mean size), and 159 reaction energies to 0.012 eV (1%). A finer k-mesh moved such values by under 0.01 eV on average (under 1%), and by 0.17 eV at most.", "Energies are electronic ones, extrapolated to no smearing, with no zero-point, thermal or entropy terms and no spin–orbit coupling. They hold for this slab and coverage, and the slab's size wasn't varied for this case."], "reacting_bonds": {"site_and_mechanism": "the group's H moves to a surface Ge atom that is two bonds from its site", "bonds_to_form": ["H147–Ge7"], "bonds_to_break": ["Sn145–H147"]}, "outcome": "One saddle was found on the path.", "values": [{"quantity": "barrier", "definition": "The energy of the saddle less that of the surface before the step.", "eV": {"r²SCAN+rVV10": 0.47, "HSE06-D3(BJ)": 0.54, "rev-vdW-DF2": 0.33, "RPBE": 0.42}, "agreement": "The slab's 3 methods with dispersion span 0.21 eV, or 45% of r²SCAN+rVV10's value.", "zero_point_term_to_add_eV": {"r²SCAN+rVV10": -0.06}}, {"quantity": "reverse barrier", "definition": "The energy of the saddle less that of the path's end.", "eV": {"r²SCAN+rVV10": 1.45, "HSE06-D3(BJ)": 1.56, "rev-vdW-DF2": 1.37, "RPBE": 1.31}, "agreement": "The slab's 3 methods with dispersion span 0.19 eV, or 13% of r²SCAN+rVV10's value.", "zero_point_term_to_add_eV": {"r²SCAN+rVV10": -0.08}}, {"quantity": "reaction energy", "definition": "The energy of the path's end less that of the surface before the step. It's negative where the step releases energy. The product is the minimum in which this path ends, and may not be the lowest.", "eV": {"r²SCAN+rVV10": -0.98, "HSE06-D3(BJ)": -1.02, "rev-vdW-DF2": -1.04, "RPBE": -0.88}, "agreement": "The slab's 3 methods with dispersion agree on the sign, and span 0.06 eV, or 6% of r²SCAN+rVV10's value. RPBE, without dispersion, has the same sign as r²SCAN+rVV10.", "zero_point_term_to_add_eV": {"r²SCAN+rVV10": 0.02}}], "rate_constants": {"about": "log₁₀ of rates in s⁻¹ over one saddle at one site, by harmonic transition-state theory. Each takes its method's energies, and r²SCAN+rVV10's quantum vibrations of the atoms that the zero-point terms cover, with those under 50 cm⁻¹ raised to that. The spread is that of the methods with dispersion. It isn't the whole error, since tunnelling, other paths, anharmonic motion and the other atoms' entropy are left out. None is given where a barrier is too low for the theory, or from a molecule that the method binds by under 3kT. They haven't been checked against measurements, and aren't rates of growth or etching.", "tables": [{"of": "From the surface before the step over the saddle.", "rates": [{"celsius": 300, "log10_per_second": {"r²SCAN+rVV10": 8.7, "HSE06-D3(BJ)": 8.0, "rev-vdW-DF2": 9.9, "RPBE": 9.0}, "spread_in_decades": 1.9}, {"celsius": 400, "log10_per_second": {"r²SCAN+rVV10": 9.2, "HSE06-D3(BJ)": 8.7, "rev-vdW-DF2": 10.2, "RPBE": 9.5}, "spread_in_decades": 1.5}, {"celsius": 500, "log10_per_second": {"r²SCAN+rVV10": 9.6, "HSE06-D3(BJ)": 9.1, "rev-vdW-DF2": 10.5, "RPBE": 9.9}, "spread_in_decades": 1.4}]}, {"of": "Backwards from the path's end over the saddle.", "rates": [{"celsius": 300, "log10_per_second": {"r²SCAN+rVV10": 0.8, "HSE06-D3(BJ)": -0.2, "rev-vdW-DF2": 1.5, "RPBE": 2.1}, "spread_in_decades": 1.7}, {"celsius": 400, "log10_per_second": {"r²SCAN+rVV10": 2.7, "HSE06-D3(BJ)": 1.8, "rev-vdW-DF2": 3.2, "RPBE": 3.7}, "spread_in_decades": 1.4}, {"celsius": 500, "log10_per_second": {"r²SCAN+rVV10": 4.0, "HSE06-D3(BJ)": 3.3, "rev-vdW-DF2": 4.5, "RPBE": 5.0}, "spread_in_decades": 1.2}]}]}, "notes": ["A separate search over sites and conformers found no product of this equation alone that lies more than 0.05 eV below this path's.", "HSE06-D3(BJ)'s values are less sure, since the program warned of the saddle (dispersion reference change)."], "states": {"about": "All of these are r²SCAN+rVV10's, unless a key names another method. An atom's number is its place in the cell, and a bonded neighbour is any atom within about 1.3 times the sum of the covalent radii, which at a saddle can be a mere contact. Energies count from the surface before the step, with any arriving gas far away. An imaginary wavenumber is from DFT's curvature along a direction that the optimiser's model gave, so its size is a lower limit. Stiff vibrations are the harmonic ones above 1300 cm⁻¹, of the atoms around the reacting bonds alone. Bader's charges are left out where their basins were doubtful, and on a slab with covalent bonds between like atoms, where their signs can mislead. Löwdin's are on another scale, and are too positive by the electrons that their orbitals miss, as their mean shows. A slab's gap and edges are those of the whole thin slab at its k-points, surface states and underside included, so they aren't the material's own. Those points omit Γ, so they can overstate even the slab's gap, and serve only to compare states. The dipole is the whole cell's, and is positive where its positive end is on top.", "in_order": [{"state": "the surface before the step", "is": "a minimum", "energy_eV": 0.0, "lengths_Å": {"H147–Ge7": 4.56, "Sn145–H147": 1.71}, "stiff_vibrations_per_cm": [1866, 1893], "bonded_neighbours_Å": {"Ge7": "Ge19 2.43, Ge23 2.44, Ge8 2.52", "Sn145": "H146 1.71, H147 1.71, Ge12 2.63, Ge11 2.63", "H147": "Sn145 1.71"}, "loewdin_charges_e": {"Ge7": 0.2, "Sn145": 0.46, "H147": -0.07, "mean of all atoms": 0.03}, "gap_eV": {"r²SCAN+rVV10": 0.75, "HSE06-D3(BJ)": 1.1}, "band_edges_from_the_vacuum_eV": {"r²SCAN+rVV10": {"highest_filled": -5.07, "lowest_empty": -4.32}, "HSE06-D3(BJ)": {"highest_filled": -5.17, "lowest_empty": -4.07}}, "dipole_e_Å": 0.01}, {"state": "the path's start", "is": "a minimum", "energy_eV": 0.0, "lengths_Å": {"H147–Ge7": 4.53, "Sn145–H147": 1.71}}, {"state": "the saddle", "is": "a saddle", "energy_eV": 0.47, "lengths_Å": {"H147–Ge7": 2.03, "Sn145–H147": 1.87}, "angles_deg": {"Sn145–H147–Ge7": 134}, "imaginary_wavenumber_per_cm": 87, "stiff_vibrations_per_cm": [1762], "bonded_neighbours_Å": {"Ge7": "Ge23 2.46, Ge19 2.50, Ge8 2.57", "Sn145": "H146 1.74, H147 1.87, Ge11 2.67, Ge12 2.80", "H147": "Sn145 1.87"}, "loewdin_charges_e": {"Ge7": 0.17, "Sn145": 0.43, "H147": -0.1, "mean of all atoms": 0.03}, "gap_eV": {"r²SCAN+rVV10": 0.76, "HSE06-D3(BJ)": 1.11}, "dipole_e_Å": -0.02}, {"state": "the path's end", "is": "a minimum", "energy_eV": -0.98, "lengths_Å": {"H147–Ge7": 1.54, "Sn145–H147": 5.08}, "stiff_vibrations_per_cm": [1370, 2036], "bonded_neighbours_Å": {"Ge7": "H147 1.54, Ge23 2.45, Ge19 2.46, Ge8 2.51", "Sn145": "H146 2.11, Ge8 2.68, Ge24 2.78, Ge12 3.13", "H147": "Ge7 1.54"}, "loewdin_charges_e": {"Ge7": 0.09, "Sn145": 0.41, "H147": -0.02, "mean of all atoms": 0.03}, "gap_eV": {"r²SCAN+rVV10": 0.74, "HSE06-D3(BJ)": 1.09}, "dipole_e_Å": 0.04, "other_bonds_since_the_reactants": "Ge8–Sn145, Ge12–H146 and Ge24–Sn145 formed, and Ge11–Sn145 and Sn145–H146 parted"}]}, "structures": {"about": "Positions in Å of the reacting groups and the atoms that hold them, with the vacuum along +z. The slab is periodic in its plane, so two bonded atoms may be printed a cell apart. The minima and saddles are r²SCAN+rVV10's.", "the path's start": "Ge7 9.05 3.94 14.95; Ge8 11.43 4.00 15.75; Ge11 8.78 8.00 15.31; Ge12 11.34 8.00 15.19; Ge19 8.10 1.86 14.13; Ge23 8.09 6.01 14.08; Ge24 11.90 5.87 14.12; Sn145 10.16 7.99 17.55; H146 10.06 9.39 18.54; H147 10.06 6.57 18.50", "the saddle": "Ge7 9.00 4.13 15.16; Ge8 11.51 4.06 15.71; Ge11 8.60 7.99 15.29; Ge12 11.15 7.89 15.09; Ge19 8.11 1.99 14.24; Ge23 8.09 6.05 13.93; Ge24 11.92 5.83 14.01; Sn145 9.87 6.85 17.34; H146 9.41 7.23 18.98; H147 8.99 5.27 16.84", "the path's end": "Ge7 8.63 4.02 15.28; Ge8 11.14 4.05 15.43; Ge11 8.56 7.95 15.78; Ge12 11.07 7.96 15.18; Ge19 8.11 1.91 14.14; Ge23 8.08 6.12 14.13; Ge24 11.88 5.99 13.87; Sn145 12.94 5.77 16.43; H146 11.75 7.49 16.65; H147 8.17 4.03 16.75"}, "run_times": ["relaxations with the learned potential PET-MAD and D3(BJ) (147 atoms): 39 s on 8 vCPUs (AMD EPYC).", "r²SCAN+rVV10 relaxation in our DFT code, with the learned potential PET-MAD choosing the steps, 8 runs (147 to 149 atoms): 160 to 758 s each on 16 vCPUs (AMD EPYC, Intel Xeon).", "r²SCAN+rVV10 single point in our DFT code, with a search for lower electronic states, 10 runs (147 atoms): 279 to 658 s each on 16 vCPUs (AMD EPYC, AMD EPYC 9755, Intel Xeon).", "search for the step's paths with the learned potential PET-MAD and D3(BJ) (147 atoms): 820 s on 16 vCPUs (AMD EPYC).", "r²SCAN+rVV10 search for saddles and their ends in our DFT code, with the learned potential PET-MAD choosing the steps (147 atoms): 4,358 s on 16 vCPUs (Intel Xeon).", "rev-vdW-DF2 single point in our DFT code, with a search for lower electronic states (147 atoms): 322 s on 16 vCPUs (AMD EPYC 9755).", "RPBE single point in our DFT code, with a search for lower electronic states (147 atoms): 170 s on 16 vCPUs (AMD EPYC).", "HSE06-D3(BJ) single point in our DFT code, with a search for lower electronic states (147 atoms): 40 s on one H100.", "rev-vdW-DF2 single points on 2 structures in our DFT code, with a search for lower electronic states (147 atoms): 462 s on 16 vCPUs (AMD EPYC).", "RPBE single points on 2 structures in our DFT code, with a search for lower electronic states (147 atoms): 435 s on 16 vCPUs (AMD EPYC).", "HSE06-D3(BJ) single points on 2 structures in our DFT code, with a search for lower electronic states (147 atoms): 74 s on one H100.", "r²SCAN+rVV10 force constants by finite differences in our DFT code, 3 runs (147 atoms): 1,459 to 3,761 s each on 16 vCPUs (AMD EPYC, Intel Xeon).", "search for the lowest product with the learned potential PET-MAD and D3(BJ) (147 atoms): 408 s on 16 vCPUs (AMD EPYC)."]}